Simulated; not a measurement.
{"formula": "LaIrGa", "space_group": "P6_3/mmc", "property": "electric field gradients and quadrupole couplings", "method": {"name": "r²SCAN", "program": "dft", "known_error": "These runs use's own PAW data, which differ from the ground state's."}, "notes": ["The gradients are for atoms at rest. Vzz is the tensor's principal value of largest size. A coupling is the size of eQVzz/h, for the isotope's tabulated quadrupole moment Q (Stone, IAEA, INDC(NDS)-0833, 2021).", "Spin–orbit coupling is left out, which can move the gradients at and beside Ir. In our tests it moved some heavy elements' by next to nothing, and Bi's in Bi₂Se₃ by over half."], "caution": "Some of these results are doubtful; see the notes after them.", "structure": {"cell": {"a": 4.338, "c": 8.228}, "sites": [["La", "2a", 0, 0, 0], ["Ir", "2c", "1/3", "2/3", 0.25], ["Ga", "2d", "1/3", "2/3", 0.75]], "relaxed_in": "r²SCAN", "starting_structure": "a calculated one from the Alexandria database"}, "values": {"sites": {"La": {"Vzz_1e21_V_per_m2": -12.7, "asymmetry": 0.0, "isotope": "139La", "quadrupole_coupling_size_MHz": 63.3, "highest_NQR_line_MHz": 13.6}, "Ir": {"Vzz_1e21_V_per_m2": 31.7, "asymmetry": 0.0, "Vzz_axis": "along c", "isotope": "191Ir", "quadrupole_coupling_size_MHz": 626, "highest_NQR_line_MHz": 313}, "Ga": {"Vzz_1e21_V_per_m2": 16.1, "asymmetry": 0.0, "isotope": "69Ga", "quadrupole_coupling_size_MHz": 66.4, "highest_NQR_line_MHz": 33.2}}}, "ground_state": {"method": "r²SCAN", "program": "dft", "energy_above_hull_meV_per_atom": 25, "magnetic_order": "none"}, "notes_on_the_results": {"notes": ["By Löwdin's projections in the DFT code, Ir's d orbitals hold 8.13 electrons, and dxy + dx²−y² − (dxz + dyz)/2 − dz² is −0.09, with z along the axis of Vzz. These counts move charge from anions to cations, so they compare only between sites with like neighbours, and to about 0.03 electron. A positive imbalance makes Vzz more positive, but uneven p orbitals, which aren't counted, often outweigh it.", "The gradient at Ir is less sure than the known error says.", "At La and Ga, a coarser mesh of k-points may change the gradient by up to a quarter, or by 0.04 × 10²¹ V/m² where it is small.", "The remaining notes are on the crystal's structure and ground state.", "The crystal lies 25 meV per atom above another structure of this formula, one built by analogy with a form of CeIrGa, in space group Pnma."]}, "run_times": {"this_property": ["r²SCAN single point with electric field gradients (6 atoms, 3,610 k-points): 36 s on 4 vCPUs (Intel Xeon).", "r²SCAN single point with electric field gradients on a coarser k-mesh as a check (6 atoms, 1,800 k-points): 32 s on 4 vCPUs (Intel Xeon).", "r²SCAN single point (6 atoms, 864 k-points): 19 s on 4 vCPUs (Intel Xeon).", "Together these used 5.8 vCPU-minutes."]}}